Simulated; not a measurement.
{"formula": "Hf2TiNiIr2Al3", "space_group": "Amm2", "property": "plasma frequency and Fermi velocity", "method": {"name": "r²SCAN", "program": "The DFT code and BoltzTraP2 26.3.1", "known_error": "In our tests on 28 metals, its plasma frequencies missed the measured ones by 13% in the median and were mostly too high, most of all in the magnets Fe and FeSn, at 1.7 and 2.6 times the measured."}, "notes": ["BoltzTraP2 interpolated the bands from 1695 irreducible k-points. The sums over the Fermi surface are at 300 K, without spin–orbit coupling. The plasma frequency is Drude's, unscreened. All electrons are taken to have one mean free path λ, which isn't calculated. Correlations that make electrons heavier are left out."], "values": {"plasma_frequency_eV": 1.61, "rms_fermi_velocity_1e5_m_per_s": 2.9, "resistivity_times_mean_free_path_1e-16_ohm_m2": 60.5, "lowest_plasma_frequency_eV": 0.73, "highest_plasma_frequency_eV": 2.49, "resistivity_times_mean_free_path_along_best_axis_1e-16_ohm_m2": 27.6, "resistivity_times_mean_free_path_along_worst_axis_1e-16_ohm_m2": 216}, "structure": {"cell": {"a": 3.164, "b": 12.467, "c": 7.242}, "sites": [["Hf", "4d", 0, 0.1976, 0], ["Ti", "2a", 0, 0, 0.4101], ["Ni", "2a", 0, 0, 0.8054], ["Ir", "4e", 0.5, 0.1623, 0.3062], ["Al", "2b", 0.5, 0, 0.0653], ["Al", "4e", 0.5, 0.1251, 0.6711]], "relaxed_in": "r²SCAN", "starting_structure": "a calculated one from the Open Quantum Materials Database"}, "ground_state": {"method": "r²SCAN", "program": "dft", "energy_above_hull_meV_per_atom": 21, "magnetic_order": "none"}, "notes_on_the_results": {"notes": ["The plasma frequency is 2.49 eV along a, 0.99 along b and 0.73 along c, with a root mean square of 1.61. On their own k-mesh, these sums have 0.19 states per eV and atom at the Fermi level.", "The resistivity times λ is 27.6 × 10⁻¹⁶ Ω m² along a, 115 along b and 216 along c, with a harmonic mean of 60.5."]}, "run_times": {"this_property": ["r²SCAN single point with band energies (9 atoms, 320 k-points, bands at 96 k-points): 31 s on 4 vCPUs (AMD EPYC).", "r²SCAN single point with band energies, 7 runs (9 atoms, 320 k-points): from 14 s (bands at 240 k-points) to 27 s (bands at 848 k-points) on 16 vCPUs (AMD EPYC), summing to 2.5 min.", "BoltzTraP2, band interpolation and Boltzmann transport, 4 runs (9 atoms, 5 bands): from 2 s (96 irreducible k-points) to 17 s (1,695 irreducible k-points) on 4 vCPUs (AMD EPYC), summing to 28 s.", "Together these used 43 vCPU-minutes."]}}